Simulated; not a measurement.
{"formula": "La3FeInS7", "space_group": "P6_3", "property": "lattice thermal conductivity", "of": {"temperature_K": 300}, "method": {"name": "the phonons' Boltzmann equation with three-phonon, four-phonon and isotope scattering but none by spins, and wave-like tunnelling between branches, on forces from r²SCAN", "program": "The DFT code, phono3py 4.13 and FourPhonon 1.3, with our own scripts for the force constants", "known_error": "In our test of r²SCAN near 300 K on 7 crystals with such strongly damped phonons, it was typically a factor of 1.4 from the measured value, and mostly too low. None of those was a metal or a magnet, or held hydrogen."}, "notes": ["The conductivity is a mean over directions, for the perfect lattice as it is at 0 K, whether or not that survives to this temperature.", "The force constants were fitted to the forces in 30 randomly displaced supercells, with Born charges found by perturbation theory with PBEsol+U, on the crystal as relaxed in that, with a U of 3.5 eV on Fe.", "The strongest bonds set the cubic forces' share, which says little of a loosely held atom.", "The carriers' medians are weighted by the heat that each mode carries, and that of the free path needn't be the product of the other two. These medians follow whichever modes still carry the heat, so more scattering can raise them.", "Branches are counted from the lowest at each wavevector.", "The phonons' mesh has 225 wavevectors, and a listed mode's share of the heat is that of all its equivalent wavevectors together. The modes nearest Γ also stand for the longer waves that the mesh misses, so their shares, and those of the lowest frequencies, depend on the mesh.", "Tunnelling between branches is in the conductivity, and is left out of the shares of the heat and of the medians.", "The grains' walls are taken to scatter every phonon. The values by axis within one grain have the bulk crystal's tunnelling.", "An element's sites are numbered in the order in which the structure lists them.", "The heat capacity and the diffusivity too are the vibrations' alone.", "Wavevectors q are in the reciprocal axes of the conventional cell.", "The remaining notes are on the crystal's structure and ground state.", "r²SCAN can choose the wrong magnetic order, or give one to a crystal that really has none."], "caution": "Some of these results are doubtful; see the notes after them.", "values": {"conductivity_W_per_m_K": 0.85, "conductivity_by_axis_W_per_m_K": {"a": 0.71, "b": 0.71, "c": 1.1}, "isotopically_pure_conductivity_W_per_m_K": 0.86, "conductivity_in_100_nm_grains_W_per_m_K": 0.72, "conductivity_by_axis_within_one_100_nm_grain_W_per_m_K": {"a": 0.62, "b": 0.62, "c": 0.91}, "frequency_below_which_heat_is_carried_in_100_nm_grains_cm-1": {"50%": 35, "90%": 118}, "percent_of_heat_by_the_lowest_three_branches_in_100_nm_grains": 69, "lattice_thermal_diffusivity_mm2_per_s": 0.52, "isochoric_heat_capacity_MJ_per_m3_K": 1.63, "heat_carriers": {"median_free_path_nm": 17, "median_speed_km_per_s": 2.0, "median_lifetime_ps": 7.5, "percent_of_heat_capacity_that_carries_half_the_heat": 0.37}, "frequency_below_which_heat_is_carried_cm-1": {"50%": 30, "90%": 102}, "percent_of_heat_by_frequency_cm-1": {"0 to 20": 23, "20 to 40": 47, "40 to 60": 12, "60 to 80": 6, "80 to 100": 2, "100 to 120": 3, "120 to 140": 2, "140 to 160": 2, "over 160": 4}, "percent_of_heat_by_branch": {"1": 17, "2": 27, "3": 31, "4": 2, "5": 2, "6": 2, "7 to 72": 19}, "modes_that_carry_the_most_heat": [{"branch": 3, "at": "q = (0, 0, 1/9)", "equivalent_wavevectors": 2, "frequency_cm-1": 24, "speed_km_per_s": 4.1, "lifetime_ps": 41, "percent_of_heat": 11.4}, {"branch": 3, "at": "q = (1/5, 0, 1/9)", "equivalent_wavevectors": 12, "frequency_cm-1": 38, "speed_km_per_s": 3.4, "lifetime_ps": 7.8, "percent_of_heat": 9.4}, {"branch": 2, "at": "q = (1/5, 0, 0)", "equivalent_wavevectors": 6, "frequency_cm-1": 18, "speed_km_per_s": 2.4, "lifetime_ps": 22, "percent_of_heat": 8.1}, {"branch": 3, "at": "q = (1/5, 0, 0)", "equivalent_wavevectors": 6, "frequency_cm-1": 29, "speed_km_per_s": 3.4, "lifetime_ps": 8.1, "percent_of_heat": 6.1}, {"branch": 2, "at": "q = (1/5, 0, 1/9)", "equivalent_wavevectors": 12, "frequency_cm-1": 20, "speed_km_per_s": 1.9, "lifetime_ps": 12, "percent_of_heat": 4.5}, {"branch": 1, "at": "q = (1/5, 0, 1/9)", "equivalent_wavevectors": 12, "frequency_cm-1": 17, "speed_km_per_s": 1.9, "lifetime_ps": 8.0, "percent_of_heat": 3.1}, {"branch": 1, "at": "q = (0, 0, 1/9)", "equivalent_wavevectors": 2, "frequency_cm-1": 10, "speed_km_per_s": 2.4, "lifetime_ps": 28, "percent_of_heat": 2.8}, {"branch": 2, "at": "q = (1/5, 1/5, 0)", "equivalent_wavevectors": 6, "frequency_cm-1": 31, "speed_km_per_s": 2.2, "lifetime_ps": 9.8, "percent_of_heat": 2.1}], "heat_capacity_weighted_anharmonic_linewidth_percent_of_frequency": 5.6, "cubic_forces_at_classical_thermal_displacements_percent_of_harmonic": 19, "four_phonon_percent_of_heat_carrying_phonons_scattering": 8, "tunnelling_percent_of_conductivity": 32}, "structure": {"cell": {"a": 10.179, "c": 6.337}, "sites": [["La", "6c", 0.1497, 0.3737, 0], ["Fe", "2a", 0, 0, 0.3109], ["In", "2b", "1/3", "2/3", 0.4275], ["S", "2b", "1/3", "2/3", 0.8067], ["S", "6c", 0.0829, 0.5683, 0.2613], ["S", "6c", 0.0939, 0.2268, 0.5722]], "relaxed_in": "r²SCAN", "starting_structure": "a measured one from the Crystallography Open Database"}, "ground_state": {"method": "r²SCAN", "program": "dft", "energy_above_hull_meV_per_atom": 13, "magnetic_order": "antiferromagnetic", "kind_of_order_is_decided_in_this_method": false}, "notes_on_the_results": {"notes": ["The forces are those of the antiferromagnetic state that was calculated, at 0 K. Its spins then have less symmetry than the crystal, so the fit averages the force constants over their domains, and misses the harmonic forces by 1.9%. Heat that the spins carry is left out, and so is their scattering of phonons. That scattering would lower the lattice's part, above all where the spins are disordered. In our test at 300 K, MnF₂, MnO and MnTe, and NiO and Fe₂O₃ with a U, came out at 0.7 to 1.4 times their measured conductivities, but Cr₂O₃ at 3.4 times.", "The conductivity would be 6% higher without four-phonon scattering, and unchanged in the relaxation-time approximation.", "Our own correction for the longest sound waves, which phono3py's mesh samples poorly, gives 13% of the conductivity.", "Tunnelling isn't calculated again for the mean values without four-phonon scattering, with one isotope of each element and in grains, but is held at 0.27 W/(m K).", "By the fitted force constants, the lowest optical mode at Γ is 48 cm⁻¹, moving the atoms mostly perpendicular to c, with 83% of its kinetic energy on La and 15% on S; and the lowest mode of the waves that double the cell, at M, is 28 cm⁻¹, moving the atoms mostly perpendicular to c, with 61% of its kinetic energy on La, 20% on S (11% on S2) and 18% on In. Under 40 cm⁻¹ the fit can be off by tens of cm⁻¹, and can hide a weak instability.", "At 300 K its phonons are strongly damped. Heat then also shifts their frequencies, which is left out, and can change the value by a third or more.", "A separate calculation of its harmonic spectrum, by frozen waves, found no imaginary mode at its own wavevectors.", "The remaining notes are on the crystal's structure and ground state.", "The magnetic order is undecided, since the states that were compared may fill their orbitals differently.", "A distortion to a lower symmetry strains the crystal by up to 0.6% and shifts atoms by up to 0.04 Å, which is averaged out in the structure that is given.", "Without a U, the gap in r²SCAN of a compound with moments on an open d shell can be several times too narrow."]}, "run_times": {"this_property": ["Drawing of randomly displaced supercells: 3 s on 4 vCPUs (Intel Xeon).", "r²SCAN single point, 32 runs (spin-polarised): from 4.0 min (144 atoms, 2 k-points) to 19 min (240 atoms, 2 k-points) on 16 vCPUs (AMD EPYC), summing to 5.3 h.", "r²SCAN single point, 2 runs (240 atoms, 2×2×2 k-mesh, spin-polarised): 54 to 77 min each on 32 vCPUs (Intel Xeon).", "PBEsol+U single point, 4 runs (spin-polarised): from 50 s (48 atoms, 12 k-points) to 3.3 min (48 atoms, 40 k-points) on 16 vCPUs (AMD EPYC), summing to 6.5 min.", "PBEsol+U search for the lowest filling of the orbitals (48 atoms, 4 k-points, spin-polarised, light settings): 9.4 min on 16 vCPUs (AMD EPYC).", "PBEsol+U relaxation (48 atoms, 12 k-points, spin-polarised, 6 steps): 1.8 min on 16 vCPUs (AMD EPYC).", "PBEsol+U single point with band energies, 3 runs (24 atoms, 80 k-points, spin-polarised): from 65 s (bands at 17 k-points) to 2.1 min (bands at 54 k-points) on 16 vCPUs (AMD EPYC), summing to 4.8 min.", "PBEsol+U DFPT permittivity and Born charges with their ground state (24 atoms, 32 k-points, 256-point k-mesh for the field's response in a reduced basis, spin-polarised): 14 min on 32 vCPUs (Intel Xeon).", "phono3py and FourPhonon, phonon Boltzmann transport with three-phonon scattering and randomly sampled four-phonon processes, after a fit of force constants to given forces (24 atoms, 225 three-phonon q-points): 2.7 min on 16 vCPUs (Intel Xeon).", "Together these used 169 vCPU-hours."]}}